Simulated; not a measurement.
{"material": "amorphous Si₄₁C₂₅B₂₃H₁₁ at 2.275 g/cm³", "nominal_atomic_percent": {"B": 23.0, "C": 25.0, "H": 11.0, "Si": 41.0}, "how_its_cells_were_made": "Learned potentials (NEPs) cooled 6 melts of about 108 atoms (starting temperature 2900 to 3400 K) at 6.2 to 30 K/ps, at the stated density. Of several coolings of each, the amorphous one of lowest energy was annealed by the learned potential PET-MAD. The amorphous ones were 2 from NEP89 and 4 from the NEP fitted to PBEsol. VASP, in r²SCAN+rVV10 without spin, then relaxed each glass's atoms at 0 K. Springs hindered gas molecules from forming while it was hot. The density is an input. So fast a quench leaves far more dangling bonds than a real film has, and the composition may really crystallise or unmix.", "cells": 6, "density": {"method": "It's an input.", "g_per_cm3": 2.28}, "pressure": {"method": "The static pressure at that density, in r²SCAN+rVV10 by our DFT code.", "known_error": "It was within 1.5 GPa of VASP's in 19 films. It depends on the quench, and isn't a prediction of a deposited film's stress.", "gpa": -4.7}, "thermal_conductivity": {"method": "Calculated by the harmonic theory of Allen and Feldman, in r²SCAN+rVV10 without spin, by our plane-wave PAW DFT code. That relaxed each cell's atoms again at its volume, to 0.003 eV/Å, and found its force constants by perturbation theory, at 500 eV and the k-point (¼, ¼, ¼). They were interpolated to 4×4×4 wavevectors, with the long-ranged forces of the Born charges. Those forces are left out in cells 5 and 6, where the filled and empty levels at that k-point, which may be a defect's, lie within 0.5 eV, and the levels there are smeared by 0.05 eV. A mode's diffusivity sums its couplings to the others by the heat flux, and we gave that sum's delta function a Gaussian's standard deviation of 1.5 to 1.6 meV, which is four spacings of the lower half of the modes. The modes have Bose–Einstein statistics, and the structure is frozen at every temperature. Anharmonicity, the long free paths of sound waves, any electrons' heat and a film's interfaces are left out.", "known_error": "It failed its check, and can read far too low. For 17 films of silicon nitride, silicon and carbon at room temperature, it gave a median 0.7 of the measured value, and 0.4 to 1.0 for eight in ten. It told them apart no better than one constant does. Hydrogenated silicon came out at a third of the measured value, and a bulk diamond-like carbon at under a tenth. Three carbon films read 0.8 to 1.5 at room temperature, and 0.4 to 0.9 at 100 K.", "numerical_tests": "In tests on ten networks' cells, more k-points moved the value at 300 K by 1% or less, and the Born charges' forces by up to 3%. Twice the atoms raised silicon's by 11%. VASP's force constants, with our own sum, agreed within about 1% in one cell.", "cautions": ["Some of these results are doubtful; see the notes after them."], "at_300_k_w_per_m_k": 0.836, "its_standard_error_over_the_cells": 0.007, "by_cell_at_300_k_w_per_m_k": {"1": 0.829, "2": 0.856, "3": 0.857, "4": 0.821, "5": 0.817, "6": 0.836}, "thermal_diffusivity_at_300_k_mm2_per_s": 0.427, "by_temperature_w_per_m_k": {"100 K": 0.382, "150 K": 0.567, "200 K": 0.693, "250 K": 0.778, "300 K": 0.836, "400 K": 0.908, "500 K": 0.947, "600 K": 0.97}, "notes_on_the_results": {"cautions": ["In every cell, halving or doubling the Gaussian changes the value at 100 K by 12 to 19%."]}}, "minimum_thermal_conductivity": {"method": "Cahill and Pohl's formula, for comparison, with the speeds of sound from Voigt's averages of VASP's r²SCAN+rVV10 elastic constants. For those a learned potential proposed how the ions follow a strain.", "known_error": "For 17 films, the value at 300 K was a median 0.75 of the measured one, and 0.55 to 1.5 for eight in ten. It told them apart no better than one constant does.", "longitudinal_and_transverse_speeds_km_per_s": [8.77, 5.37], "at_300_k_w_per_m_k": 1.5, "at_high_temperature_w_per_m_k": 2.0}, "thermodynamics": {"method": "Our harmonic sums over the same r²SCAN+rVV10 modes of our DFT code, at constant volume.", "known_error": "They weren't checked against measurements. They leave out anharmonicity, expansion, the glass transition and the configurational entropy.", "heat_capacity_j_per_g_k": {"100 K": 0.232, "150 K": 0.423, "200 K": 0.596, "250 K": 0.742, "300 K": 0.86, "400 K": 1.03, "500 K": 1.14, "600 K": 1.21}, "vibrational_entropy_at_300_k_j_per_k_and_mole_of_atoms": 11.7, "zero_point_energy_mev_per_atom": 110.0}, "vibrations": {"method": "Our sums over the same harmonic r²SCAN+rVV10 modes and Allen–Feldman diffusivities of our DFT code, with the cells pooled. A participation ratio is 1 where all atoms share a mode's energy equally.", "known_error": "They weren't checked against measurements. In four cells of various glasses, VASP's wavenumbers agreed within about 5 cm⁻¹ (root mean square). So small a cell describes the lowest band poorly, and overstates a localised mode's participation ratio.", "columns": ["per cent of the modes", "their mean diffusivity in mm²/s", "per cent of the conductivity at 300 K", "their mean participation ratio at Γ", "per cent of the infrared intensity at Γ, by the Born charges of cells 1, 2, 3 and 4"], "by_wavenumber_per_cm": {"0 to 200": [11.0, 0.894, 37.5, 0.27, 1.5], "200 to 400": [26.0, 0.507, 44.3, 0.37, 5.0], "400 to 600": [22.4, 0.238, 13.9, 0.31, 11.3], "600 to 800": [19.9, 0.101, 3.4, 0.18, 36.3], "800 to 1000": [11.2, 0.058, 0.7, 0.11, 21.9], "1000 to 1200": [5.3, 0.022, 0.1, 0.05, 14.0], "1200 to 1400": [0.7, 0.012, 0.0, 0.03, 2.9], "1400 to 1600": [0.2, 0.0, 0.0, 0.01, 0.1], "1600 to 1800": [0.1, 0.037, 0.0, 0.01, 3.2], "1800 to 2000": [0.2, 0.0, 0.0, 0.01, 0.5], "2000 to 2200": [1.2, 0.0, 0.0, 0.01, 1.5], "2200 to 2400": [0.4, 0.001, 0.0, 0.01, 0.4], "2400 to 2600": [0.9, 0.001, 0.0, 0.01, 1.3], "2600 to 2800": [0.1, 0.0, 0.0, 0.01, 0.1], "2800 to 3000": [0.5, 0.0, 0.0, 0.01, 0.0], "3000 to 3200": [0.2, 0.0, 0.0, 0.01, 0.0]}}, "dielectric_response": {"method": "Perturbation theory in r²SCAN+rVV10 by our DFT code, on a shifted 2×2×2 mesh, with the ions' part from the harmonic modes at Γ. One soft mode can dominate that part in a cell, so these are medians over cells 1, 2, 3 and 4.", "known_error": "These weren't checked against measurements, and defect levels in a quenched cell's gap can inflate them. In 16 cells the electronic constant was a median 7% above that of a method in VASP, and the static one 11%. In cell 2, the program warned that the k-points may be too few for this response.", "electronic_dielectric_constant": 12.6, "static_dielectric_constant": 16.9, "mean_born_charges_e": {"B": 0.41, "C": -2.73, "H": -0.53, "Si": 1.61}}, "run_times": ["r²SCAN+rVV10 relaxation, perturbation theory with a field and Allen–Feldman sums in our DFT code, 4 runs (107 to 110 atoms): 680 to 870 s each on 16 vCPUs (AMD EPYC).", "r²SCAN+rVV10 relaxation, perturbation theory and Allen–Feldman sums in our DFT code, 2 runs (105 to 111 atoms): 529 to 551 s each on 16 vCPUs (AMD EPYC)."]}